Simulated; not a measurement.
{"formula": "Tl5I4Cl", "space_group": "I4", "property": "effective masses", "method": {"name": "r²SCAN+rVV10 without spin–orbit coupling or phonons, as the bare bands' conductivity masses, averaged over each edge's carriers at 300 K", "program": "The DFT code and BoltzTraP2 26.3.1", "known_error": "Without spin–orbit coupling, masses in compounds of Tl, Pb, Bi, Po or At can be far off, and in our tests on two lead chalcogenides were about four times the measured ones or more."}, "notes": ["A carrier's mass is the harmonic mean over directions.", "The distance to the next band is the least at one k-point, among the states within 0.1 eV of the edge.", "Spin–orbit coupling on its heavy atoms can change the masses markedly.", "Coordinates of k are in the reciprocal axes of the conventional cell.", "The remaining notes are on the crystal's structure and ground state.", "Without spin–orbit coupling, the gap in r²SCAN+rVV10 of a halide of Tl or Pb is typically about 10% too narrow.", "With spin–orbit coupling a gap in r²SCAN+rVV10 is usually too narrow, so it needn't be nearer the real one than the gap without."], "values": {"electron_mass_mₑ": 0.39, "electron_masses_by_direction_mₑ": {"in the ab plane": 0.39, "along c": 0.4}, "electron_density_of_states_mass_mₑ": 0.94, "effective_density_of_conduction_states_at_300_K_per_cm3": 2.3e+19, "conduction_bottom_at": "zone-boundary point k = (0.5, 0, 0.5)", "distance_to_the_next_conduction_band_eV": 0.52, "hole_mass_mₑ": 0.49, "hole_masses_by_direction_mₑ": {"in the ab plane": 0.52, "along c": 0.43}, "hole_density_of_states_mass_mₑ": 1.2, "effective_density_of_valence_states_at_300_K_per_cm3": 3.2e+19, "valence_top_at": "zone-boundary point k = (0.5, 0, 0.5)", "distance_to_the_next_valence_band_eV": 0.2}, "structure": {"cell": {"a": 10.758, "c": 6.87}, "sites": [["Tl", "2a", 0, 0, 0], ["Tl", "8c", 0.0979, 0.2761, 0.5176], ["I", "8c", 0.0868, 0.3077, 1.0219], ["Cl", "2a", 0, 0, 0.4526]], "relaxed_in": "r²SCAN+rVV10", "starting_structure": "a calculated one from the Alexandria database"}, "ground_state": {"method": "r²SCAN+rVV10", "program": "dft", "energy_above_hull_meV_per_atom": 34, "magnetic_order": "none"}, "run_times": {"this_property": ["r²SCAN+rVV10 single point with band energies (10 atoms, 32 k-points, bands at 28 k-points): 34 s on 4 vCPUs (Intel Xeon).", "r²SCAN+rVV10 single point with band energies, 5 runs (10 atoms, 32 k-points): from 19 s (bands at 171 k-points) to 32 s (bands at 320 k-points) on 16 vCPUs, summing to 2.2 min.", "BoltzTraP2, band interpolation and Boltzmann transport (10 atoms, 5 bands, 570 irreducible k-points): 13 s on 4 vCPUs (AMD EPYC).", "Together these used 39 vCPU-minutes."]}}